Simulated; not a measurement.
{"formula": "La2YRhO6", "space_group": "P2_1/c", "property": "point defect", "of": {"defect": "Y on La's site"}, "method": {"name": "r²SCAN supercell at one k-point, searched from several starting structures in PBEsol, corrected for its size, and set against HSE06's band edges", "program": "VASP 6.6.1, with our DFT code for the band edges and the permittivity, and pydefect 0.10.1 for the correction"}, "notes": ["Charges from +2 to −2 were calculated, in a supercell of 80 atoms whose images lie 11.4 Å apart. There, at one mean-value k-point, away from Γ, VASP relaxed 16 defect structures with PBEsol, and then, with r²SCAN, the best at each charge that the defect held. A relaxation stops, often at its first step in the second functional, once it is predicted to gain under 4 meV more in the first or 8 meV in the second, and that gain is counted. One that runs out of steps may have up to 50 meV left. The size correction (after Kumagai and Oba) uses a static permittivity of 21 to 23 by axis.", "O₂ is taken as no richer than at 1000 K and 1 bar, and all else is at 0 K.", "An electron that might trap itself beside it wasn't sought. Only the nearest neighbours are listed, so longer bonds may be left out. In such a compound of Rh, HSE06's gap may be too wide as well as too narrow, and the levels' depths err with it. The edges' error also passes into the formation energies of charged states, and of those with a shallow or localised carrier.", "The remaining notes are on the crystal's structure and ground state.", "In our tests on compounds of Rh, Ir, Pd, Pt or Au with oxygen or a halogen, the gap in r²SCAN was typically 30 to 50% narrower than HSE06's, which may itself be too wide."], "caution": "Some of these results are doubtful; see the notes after them.", "structure": {"cell": {"a": 5.712, "b": 5.904, "c": 9.88, "beta": 124.25}, "sites": [["La", "4e", 0.2673, 0.0536, 0.7509], ["Y", "2a", 0, 0, 0], ["Rh", "2d", 0.5, 0, 0.5], ["O", "4e", 0.1536, 0.0382, 0.2612], ["O", "4e", 0.2649, 0.6949, 0.0554], ["O", "4e", 0.3678, 0.2098, 0.0563]], "relaxed_in": "r²SCAN", "starting_structure": "a calculated one from the Alexandria database"}, "values": {"host_band_gap_eV": 3.63, "stable_charges": [0], "transition_levels": [], "formation_energy_with_fermi_level_at_valence_band_top_eV": {"0": 0.63}, "formation_energy_with_fermi_level_in_mid_gap_eV": 0.63, "growth_for_these_energies": {"favours_the_defect": "most", "chemical_potentials_from_elements_at_0_K_eV": {"Y": -6.94, "La": -6.47}, "in_equilibrium_with": ["the phases into which the crystal would decompose, in its place", "solid La₂O₃ from the Materials Project", "solid Y₂O₃ from the Materials Project"]}}, "ground_state": {"method": "r²SCAN", "program": "our DFT code", "energy_above_hull_meV_per_atom": 32, "magnetic_order": "none"}, "notes_on_the_results": {"notes": ["Aligned by the mean electrostatic potential, HSE06's valence-band top lies 0.99 eV below r²SCAN's, and its conduction-band bottom 0.57 eV above r²SCAN's, whose gap is 2.07 eV with the supercell's settings. Unless it is said below, a deep level stays put while those edges move, so its depth changes by that edge's shift.", "At a charge of 0, it has 7 O at 2.29 to 2.90 Å, where La had 7 O at 2.40 to 2.89 Å. At a charge of +1 the defect has the localised hole. 72% of its orbital is on one Rh. The Rh's 6 bonds to O, of 2.07 Å, shorten by between 0.01 and 0.08 Å.", "These energies put the crystal 32 meV per atom above its competing phases of other formulas, so it is taken as level with them, which narrows the chemical potentials' range or fixes them.", "The following capture's numbers are only for information, and aren't settled, since the energy of one of its two charges isn't. At a charge of +1 the defect can capture an electron from the conduction-band bottom, which frees 3.16 eV. The atoms then move, by 2.1 amu^½ Å in mass-weighted distance, and give 0.64 eV to phonons, so the emission peaks at 2.52 eV. Of that relaxation, 0.24 eV is the correction for the cell's size, mostly for the ions' polarisation beyond it. The motion and its forces are only those within the cell. By the forces that set off that motion, the phonons' mean energy is 69 meV, and so the Huang–Rhys factor is 9.3. That makes the band 0.50 eV wide at half its height in the cold, and 0.53 eV at 300 K. The two states' parabolas cross 2.5 eV up, which is the classical barrier to capture without light. Any error in HSE06's gap passes into these energies.", "A hole traps itself beside it by 0.47 eV, and in the perfect crystal by 0.46 eV, so the defect hardly binds it, and the energy and levels at a charge of +1 aren't counted.", "These numbers aren't settled, and are only for information. With the Fermi level at the valence-band top, the formation energy came out at 3.07 eV at a charge of +2 and 0.16 eV at +1. A localised carrier's energy is from an orbital of the distorted cell without it, and moves with its band edge from r²SCAN to HSE06. Counted from the valence-band top, the runs put the level (+1/0) at 0.47 eV."], "on_the_method": {"known_error": "This sort of defect wasn't checked systematically, but donors' levels deeper than 0.1 eV were 0.4 eV from measured ones on average, and anion vacancies' 0.6 eV; formation energies were 0.5 eV off for Schottky and Frenkel pairs, nearly all in halides, and a like calculation of neutral oxygen vacancies was 0.8 eV off."}}, "run_times": {"this_property": ["Our DFT code, r²SCAN single point (20 atoms, 36 k-points): 19 s on 4 vCPUs (Intel Xeon).", "Our DFT code, HSE06 single point with band energies (20 atoms, 36 k-points, bands at 6 k-points): 3.5 min on 16 vCPUs (Intel Xeon).", "Our DFT code, r²SCAN single point with band energies (20 atoms, 80 k-points, bands at 4 k-points): 24 s on 4 vCPUs (Intel Xeon).", "Our DFT code, r²SCAN DFPT Γ-point phonons, permittivity and Born charges with their ground state (20 atoms, 60 k-points, further k-points of its own for the field's response): 96 s on 16 vCPUs (Intel Xeon).", "pydefect, finite-size charge corrections, 23 runs: 1 to 4 s each on 4 vCPUs, summing to 53 s.", "Its runs, timed or not, include those on the perfect crystal, and any on an element, but not those behind its hull of competing phases."]}}